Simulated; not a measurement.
{"formula": "Ba2Bi", "space_group": "P4/nmm", "property": "Bader charges", "method": {"name": "r²SCAN+rVV10, with Bader's analysis of the density", "program": "our DFT code", "known_error": "In our tests on over 100 crystals, our DFT code's and VASP's mean charges of an element differed by 0.01 e in the median, and by about 0.3 e at most, in perchlorates, where our DFT code's match a calculation with all the electrons."}, "notes": ["Sites are numbered by element in the order of the structure's list, and are given only where an element's atoms differ by 0.05 e or more.", "A Bader charge is not an oxidation state: in a salt it's usually smaller, and in an alloy it also counts how the atoms share the space.", "Our own script averages the atoms' charges, and gives any maximum of the density on a bond between two like atoms of a non-metal or metalloid to those atoms.", "The values leave out spin–orbit coupling.", "The remaining notes are on the crystal's structure and ground state.", "Without spin–orbit coupling, the gap in r²SCAN+rVV10 of a compound of Pb, Bi or Po can be far wider than the real one, as it is in PbTe and Bi₂Te₃.", "r²SCAN+rVV10 can choose the wrong magnetic order, or give one to a crystal that really has none."], "structure": {"origin_choice": 2, "cell": {"a": 5.223, "c": 9.717}, "sites": [["Ba", "2a", 0.75, 0.25, 0], ["Ba", "2c", 0.25, 0.25, 0.3588], ["Bi", "2c", 0.25, 0.25, 0.7295]], "relaxed_in": "r²SCAN+rVV10", "starting_structure": "a calculated one from the Alexandria database"}, "values": {"mean_charges_e": {"Ba": 1.02, "Bi": -1.87}, "charges_of_unlike_sites_e": {"Ba1": 0.85, "Ba2": 1.19}, "mean_basin_volumes_Å3": {"Ba": 34.3, "Bi": 61.1}, "electrons_outside_the_atoms_per_formula_unit": 0.17}, "ground_state": {"method": "r²SCAN+rVV10", "program": "our DFT code", "energy_above_hull_meV_per_atom": 25, "magnetic_order": "antiferromagnetic"}, "notes_on_the_results": {"notes": ["The density has maxima away from the nuclei, whose 0.17 electrons per formula unit belong to no atom.", "The basins leave out 2% of the cell, where the density is under 0.001 electrons per bohr³ or belongs to no atom."]}, "run_times": {"this_property": ["Our DFT code, r²SCAN+rVV10 single point with Bader charges (12 atoms, 196 k-points, spin-polarised): 47 s on 16 vCPUs (Intel Xeon)."]}}